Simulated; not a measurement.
{"formula": "RhAl0.75Mn0.25", "space_group": "Pm-3m", "property": "random alloy", "of": {"alloy": "RhAl1-xMnx", "x": 0.25}, "method": {"name": "r²SCAN on a special quasirandom cell of 64 atoms, at 0 K and without the entropy of mixing", "program": "The DFT code, and icet 4.0 for the arrangement", "known_error": "We have no test on such alloys, and in our tests on eight alloys of two metals, the mixing energy missed the measured or fitted one by 17 meV per atom on average, and by 48 in Cu–Au."}, "notes": ["Those differ slightly, which adds to the error of any difference between the runs, and can by itself fail a check.", "The cell's spins were started in the antiferromagnetic order that was found for MnRh. No other start was tried, so a lower state may exist, and a real alloy's spins may be disordered. The mixing energy is taken from each end member's own lowest state, which for RhAl has no moments.", "In our tests on metals, r²SCAN made strong magnets' moments 14% too large on average, and gave moments to many that have no magnetic order, which can also shift a mixing energy.", "The distances are means over each shared site's 8 nearest atoms."], "structure": {"cell": {"a": 2.993}, "sites": [["Rh", "1a", 0, 0, 0], [{"Al": 0.75, "Mn": 0.25}, "1b", 0.5, 0.5, 0.5]], "relaxed_in": "r²SCAN", "starting_structure": "one between the relaxed RhAl and MnRh, both begun in the structure of RhAl, which is a calculated one from the Materials Project"}, "values": {"mixing_energy_meV_per_atom": -37.5, "interaction_parameter_eV_per_shared_site": -0.4, "formation_energy_eV_per_atom": -1.017, "net_spin_moment_μB_per_atom": null, "mean_sizes_of_spin_moments_in_atomic_spheres_μB": {"Rh": 0.11, "Mn": 3.93}, "density_g_per_cm3": 8.48, "volume_Å3_per_atom": 13.41, "volume_above_vegards_law_percent": 0.1, "mean_nearest_neighbour_distances_Å": {"Rh–Al": 2.58, "Rh–Mn": 2.62}}, "ground_state": {"method": "r²SCAN", "program": "dft", "energy_above_hull_meV_per_atom": 9}, "notes_on_the_results": {"notes": ["Among measured and predicted phases the hull is of MnRh4Al3 (I4/mmm), and lies 46 meV per atom below the end members in this structure, from which the mixing energy is taken.", "The mixing energy takes the end members on the cell's own k-points, and would be −37.3 meV per atom with them on their usual meshes. In our tests on small cells of metals, the k-points left errors of up to 4 meV per atom in the mixing energy.", "The cell's net moment of 0.29 μB per atom doesn't count as a value, since it depends on how this one arrangement shares the atoms between the two directions of spin.", "The structure is the supercell's average, in RhAl's symmetry, and the atoms lie up to 0.08 Å from its sites. A learned potential took the relaxation's first steps, and DFT finished it.", "The formation energy is relative to fcc Rh, fcc Al and antiferromagnetic δ-Mn (lower in r²SCAN than its usual form).", "The crystal lies 9 meV per atom above another structure of this formula, one built by analogy with a form of LiRh₄Al₃, in space group I4/mmm. That structure has a formation energy of −1.026 eV per atom and 13.4 Å³ per atom, and is listed with 8 atoms in its primitive cell. On its own mesh of k-points, that structure's gap is zero in r²SCAN."]}, "run_times": {"this_property": ["r²SCAN single point, 12 runs: from 2 s (2 atoms, 2,048 k-points, light settings) to 25 s (2 atoms, 3,840 k-points) on 4 vCPUs, summing to 91 s.", "r²SCAN single point, 3 runs (spin-polarised): from 11 s (8 atoms, 2,048 k-points) to 6.2 min (64 atoms, 120 k-points) on 16 vCPUs (AMD EPYC), summing to 7.0 min.", "r²SCAN relaxation, 7 runs: from 4 s (2 atoms, 8,788 k-points, 4 steps) to 16 s (2 atoms, 8,788 k-points, spin-polarised, 4 steps) on 4 vCPUs, summing to 65 s.", "r²SCAN relaxation, 4 runs (spin-polarised): from 8 s (8 atoms, 392 k-points, 5 steps) to 5.2 min (64 atoms, 48 k-points, 4 steps) on 16 vCPUs (AMD EPYC), summing to 5.9 min.", "r²SCAN single point with band energies (2 atoms, 13×13×13 k-mesh, bands at 288 k-points): 3 s on 4 vCPUs (Intel Xeon 6975P-C).", "r²SCAN single point with band energies (8 atoms, 2,048 k-points, bands at 213 k-points, spin-polarised): 22 s on 16 vCPUs (AMD EPYC).", "The learned potential PET-OMat, first guess at the structure, which DFT may not use (2 atoms): 9 s on 4 vCPUs (AMD EPYC).", "r²SCAN single point (2 atoms, 2,048 k-points, spin-polarised, light settings): 6 s on 4 vCPUs (AMD EPYC).", "The learned potential PET-OMat, relaxations of the shaken end members, with the choice of their supercell (64 atoms): 23 s on 4 vCPUs (AMD EPYC).", "icet and the learned potential PET-OMat, search for a special quasirandom structure, and its relaxation to start DFT from (64 atoms): 19 s on 4 vCPUs (AMD EPYC).", "Together these used 3.8 vCPU-hours.", "Its runs, timed or not, include those on its pure end members."]}}